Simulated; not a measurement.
{"formula": "Rb3Ca2PbF9", "space_group": "P-3m1", "property": "refractive index and optical absorption", "method": {"name": "r²SCAN with spin–orbit coupling, by independent particles, with the shift that would give HSE06's gap without the coupling, and without excitons, local fields or phonons", "program": "dft", "known_error": "In our tests it missed 15 measured gaps of compounds of Tl, Pb or Bi by 0.4 eV on average, mostly too low, and eight refractive indices were 4% too high."}, "notes": ["Each transition is smeared by 0.1 eV, which limits how well an onset is placed.", "In our tests on five halides of Tl or Pb, HSE06's gap with the coupling was 0.4 to 1.0 eV narrower than the measured one.", "The remaining notes are on the crystal's structure and ground state.", "Without spin–orbit coupling, the gap in r²SCAN of a halide of Tl or Pb is typically about 10% too narrow.", "With spin–orbit coupling a gap in r²SCAN is usually too narrow, so it needn't be nearer the real one than the gap without."], "structure": {"cell": {"a": 6.437, "c": 7.945}, "sites": [["Rb", "1a", 0, 0, 0], ["Rb", "2d", "1/3", "2/3", 0.3292], ["Ca", "2d", "1/3", "2/3", 0.8446], ["Pb", "1b", 0, 0, 0.5], ["F", "3e", 0.5, 0, 0], ["F", "6i", 0.1728, 0.8272, 0.6798]], "relaxed_in": "r²SCAN", "starting_structure": "a calculated one from the Alexandria database"}, "values": {"refractive_index_at_long_wavelengths": 1.51, "electronic_permittivity": 2.29, "refractive_index_at_589_nm": 1.53, "birefringence_at_long_wavelengths": 0.001, "birefringence_at_589_nm": 0.0, "abbe_number": 49, "onset_of_direct_absorption_at_1_per_μm_eV": 5.91, "onset_above_band_gap_eV": 0.07, "onset_of_direct_absorption_at_10_per_μm_eV": 5.91, "direct_absorption_at_589_nm_per_μm": 0, "efficiency_of_an_ideal_solar_cell_0.5_μm_thick_by_direct_absorption_percent": 0.0}, "ground_state": {"method": "r²SCAN", "program": "dft", "energy_above_hull_meV_per_atom": 28, "magnetic_order": "none"}, "notes_on_the_results": {"notes": ["Every transition is moved up by 0.83 eV, which without the coupling would make the least direct gap 6.48 eV, as in HSE06. The coupling narrows r²SCAN's least direct gap by 0.57 eV, to 5.08 eV, which the shift makes 5.91 eV. It narrows r²SCAN's band gap by 0.57 eV, and the same change turns the 6.40 eV in HSE06 into 5.84 eV.", "Up to 13 eV, the mean ε₂, smoothed by 0.1 eV, has 5 peaks, of which the lowest in energy and the most prominent are 2.5 at 6.0 eV, 1.3 at 7.1 eV, 1.3 at 8.2 eV and 2.6 at 11.6 eV.", "Without the coupling, by the same functional and shift, absorption would reach 1 per μm at 6.48 eV, which is 0.08 eV above its band gap of 6.40 eV; the index at 589 nm would be 1.52; the Abbe number would be 54.8; a film's efficiency would be 0.0%."]}, "run_times": {"this_property": ["r²SCAN single point (15 atoms, 36 k-points): 10 s on 4 vCPUs (Intel Xeon).", "HSE06 single point with band energies (15 atoms, 18 k-points, bands at 5 k-points): 30 s on 16 vCPUs (Intel Xeon).", "r²SCAN+SOC single point with band energies (15 atoms, 36 k-points, with a search for the band edges over many further k-points): 13 s on 16 vCPUs (Intel Xeon).", "r²SCAN+SOC single point with independent-particle optics (15 atoms, 4×4×4 k-mesh, 16×16×16 k-mesh for the optics, 264 bands): 20 min on 16 vCPUs (Intel Xeon).", "r²SCAN single point with independent-particle optics (15 atoms, 4×4×4 k-mesh, 16×16×16 k-mesh for the optics, 132 bands): 52 s on 16 vCPUs (Intel Xeon).", "r²SCAN single point with independent-particle optics (15 atoms, 72 k-points, 132 bands, k·p interpolation between the k-points): 77 s on 4 vCPUs (Intel Xeon).", "Together these used 5.8 vCPU-hours."]}}